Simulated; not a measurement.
{"formula": "Hg0.867Ge0.133Te", "space_group": "F-43m", "property": "random alloy", "of": {"alloy": "Hg1-xGexTe", "x": 0.133}, "method": {"name": "r²SCAN+rVV10 on a special quasirandom cell of 60 atoms, at 0 K and without the entropy of mixing; the gap is HSE06's without spin–orbit coupling, from that cell's highest filled level to its lowest empty one", "program": "The DFT code, and icet 4.0 for the arrangement", "known_error": "In our tests on 27 semiconductors to which it gave under 1 eV, HSE06 missed the measured gap by 0.2 eV on average."}, "notes": ["The gap is that of one small arrangement, whose outermost levels may lie on a few atoms, so it can differ in a larger cell.", "Neither end member was found to have moments, and the cell was calculated without spin.", "Spin–orbit coupling is left out, which may narrow the gap.", "The cell holds only 4 Ge atoms, so it is a rough stand-in for a random alloy.", "The distances are means over each shared site's 4 nearest atoms in the structure that is given, and leave out any bond that the cell has formed since."], "caution": "Some of these results are doubtful; see the notes after them.", "structure": {"cell": {"a": 6.478}, "sites": [[{"Hg": 0.867, "Ge": 0.133}, "4a", 0, 0, 0], ["Te", "4c", 0.25, 0.25, 0.25]], "relaxed_in": "r²SCAN+rVV10", "starting_structure": "one between the relaxed HgTe and GeTe, both begun in the structure of HgTe, which is a measured one from the Crystallography Open Database"}, "values": {"band_gap_eV": 0.54, "mixing_energy_meV_per_atom": -1.7, "interaction_parameter_eV_per_shared_site": -0.03, "formation_energy_eV_per_atom": -0.098, "density_g_per_cm3": 7.63, "volume_Å3_per_atom": 33.85, "volume_above_vegards_law_percent": -3.0, "mean_lengths_of_the_given_structures_bonds_Å": {"Hg–Te": 2.85, "Ge–Te": 2.83}}, "ground_state": {"method": "r²SCAN+rVV10", "program": "dft", "energy_above_hull_meV_per_atom": 50}, "notes_on_the_results": {"notes": ["The cell didn't keep the structure that is given, since its atoms lie 0.42 Å (rms) from their sites and it was strained by 5%, so its values are those of a distorted form.", "Among measured and predicted phases the hull is of HgTe (F-43m) and GeTe (R-3m), and lies 52 meV per atom below the end members in this structure, from which the mixing energy is taken.", "The structure is the supercell's average, in HgTe's symmetry, and the atoms lie up to 0.86 Å from its sites. A learned potential took the relaxation's first steps, and DFT finished it.", "The formation energy is relative to solid Hg, diamond Ge and trigonal Te."]}, "run_times": {"this_property": ["r²SCAN+rVV10 single point, 4 runs (2 atoms): from 4 s to 6 s (both of those: 9×9×9 k-mesh, spin-polarised, light settings) on 4 vCPUs (AMD EPYC), summing to 21 s.", "r²SCAN+rVV10 relaxation, 2 runs (2 atoms): 9 s (11×11×11 k-mesh, 5 steps) and 10 s (15×15×15 k-mesh, 2 steps) on 4 vCPUs (AMD EPYC).", "r²SCAN+rVV10 single point with band energies, 3 runs (2 atoms, 9×9×9 k-mesh): from 4 s (bands at 2 k-points) to 10 s (bands at 332 k-points) on 4 vCPUs (AMD EPYC), summing to 20 s.", "r²SCAN+rVV10 single point with density of states (2 atoms, 2,000 k-points): 6 s on 4 vCPUs (AMD EPYC).", "r²SCAN+rVV10+SOC single point with density of states (2 atoms, 2,000 k-points): 9 s on 16 vCPUs (AMD EPYC).", "r²SCAN+rVV10+SOC single point with band energies (2 atoms, 2,000 k-points, bands at 8 k-points): 12 s on 4 vCPUs (AMD EPYC).", "The learned potential PET-MAD, first guess at the structure, which DFT may not use (2 atoms): 11 s on 4 vCPUs (AMD EPYC).", "r²SCAN+rVV10 single point, 4 runs (2 atoms): from 4 s (6×6×6 k-mesh, light settings) to 9 s (5×5×5 k-mesh, spin-polarised) on 4 vCPUs (Intel Xeon), summing to 28 s.", "r²SCAN+rVV10 single point (60 atoms, 48 k-points): 5.5 min on 16 vCPUs (Intel Xeon).", "r²SCAN+rVV10 relaxation, 6 runs (2 atoms): from 6 s (8×8×8 k-mesh, 2 steps) to 13 s (14×14×14 k-mesh, 4 steps) on 4 vCPUs (Intel Xeon), summing to 58 s.", "r²SCAN+rVV10 relaxation (60 atoms, 3×3×3 k-mesh, 2 steps): 72 s on 16 vCPUs (AMD EPYC).", "r²SCAN+rVV10 single point with band energies, 4 runs (2 atoms, 9×9×9 k-mesh): from 8 s (bands at 332 k-points) to 10 s (bands at 108 k-points) on 4 vCPUs (Intel Xeon), summing to 35 s.", "r²SCAN+rVV10 single point with band energies, 3 runs (60 atoms, 18 k-points): from 87 s (bands at 15 k-points) to 6.4 min (bands at 37 k-points) on 16 vCPUs, summing to 12 min.", "The learned potential PET-MAD, relaxations of the shaken end members, with the choice of their supercell, 2 runs: 2.9 min (70 atoms) and 4.0 min (60 atoms) on 4 vCPUs (AMD EPYC).", "HSE06 single point with band energies, 2 runs (2 atoms, 6×6×6 k-mesh, bands at 3 k-points): 9 to 10 s each on 16 vCPUs.", "icet and the learned potential PET-MAD, search for a special quasirandom structure, and its relaxation to start DFT from (60 atoms): 41 s on 4 vCPUs (Intel Xeon).", "r²SCAN+rVV10 relaxation, unconverged, 2 runs (60 atoms, 3×3×3 k-mesh, 6 steps): 9.2 to 12 min each on 16 vCPUs (Intel Xeon).", "HSE06 single point (60 atoms, 4 k-points): 3.3 min on 32 vCPUs (Intel Xeon).", "Together these used 13 vCPU-hours.", "Of these, the runs added for a random alloy's supercell (methods run: r²SCAN+rVV10, a learned potential, HSE06) used 13 vCPU-hours.", "A calculation may also rest on runs that weren't added for it.", "Its runs, timed or not, include those on its pure end members."]}}